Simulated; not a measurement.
{"formula": "Rb4Sm3PuS8", "space_group": "R-3m", "property": "magnetic ground state among collinear orders", "method": {"name": "r²SCAN+rVV10", "program": "Our DFT code, and our DFT code for spin–orbit coupling", "known_error": "On compounds of Ce, Yb and the actinides in our tests, it told rightly whether a magnet has a net moment or is an antiferromagnet in 29 of 41, and gave moments to 30 of 43 that have no magnetic order."}, "notes": ["The moments are spins alone, and a site's is that within a sphere whose radius is about 0.4 of its atom's shortest bond.", "The values with spin–orbit coupling rest on a further run, with no atom moved and the spins started along c. All the others leave it out. A small change in an actinide's spin doesn't show that the coupling matters little.", "Sm is calculated as trivalent, with its 4f electrons held in the core, so their moment and levels are left out. Its PAW file is pslibrary's, regenerated with an added f projector that was set by agreement with VASP.", "Sm's empty 4f level may really lie below the conduction band, and narrow the gap.", "A partly filled 5f shell has several states in r²SCAN, and a calculation can end in one that is up to 0.1 eV per atom above the lowest, with another gap and another ranking of the magnetic orders.", "The moments on plutonium are the spins alone, without the orbital moment, which opposes the spin and is usually as large or larger. The real moments on plutonium, and their order, may be quite different, or they may vanish. With five 5f electrons plutonium's real moment is about 1 μB at most, and with six it is zero, so a larger spin here doesn't mean a larger real moment.", "r²SCAN puts the filled 5f levels of plutonium too high and the empty ones too low, so the real gap may be much wider than r²SCAN's.", "With spin–orbit coupling a gap in r²SCAN+rVV10 is usually too narrow, so it needn't be nearer the real one than the gap without."], "caution": "Some of these results are doubtful; see the notes after them.", "values": {"magnetic_order_without_4f_moments": "ferromagnetic", "kind_of_order_is_decided_in_this_method": false, "net_moment_without_4f_moments_μB_per_formula_unit": 5.0, "magnetisation_without_4f_moments_T": 0.13, "site_moments_without_4f_moments_μB": {"Pu": 4.73}, "with_spin_orbit": {"sizes_of_spin_moments_without_4f_moments_μB": {"Pu": 4.56}, "net_spin_moment_without_4f_moments_μB_per_formula_unit": 4.85}, "without_it_on_the_same_k_points": {"sizes_of_spin_moments_without_4f_moments_μB": {"Pu": 4.73}, "net_spin_moment_without_4f_moments_μB_per_formula_unit": 5.0}, "list_of_orders_from_another_structure_or_filling": [{"order": "spins opposed in 2/3 of the Pu–Pu pairs at 8.28 Å and 2/3 at 8.99 Å", "energy_meV_per_magnetic_atom": -1.5}, {"order": "spins opposed in none of the Pu–Pu pairs at 8.28 Å and all at 8.99 Å", "energy_meV_per_magnetic_atom": 0.0}, {"order": "parallel spins", "energy_meV_per_magnetic_atom": 0}, {"order": "spins opposed in 2/3 of the Pu–Pu pairs at 8.28 Å and 1/3 at 8.99 Å", "energy_meV_per_magnetic_atom": 0.5}]}, "structure": {"cell": {"a": 8.278, "c": 22.829}, "sites": [["Rb", "3a", 0, 0, 0], ["Rb", "9e", 0.5, 0, 0], ["Sm", "9d", 0.5, 0, 0.5], ["Pu", "3b", 0, 0, 0.5], ["S", "6c", 0, 0, 0.2327], ["S", "18h", 0.1668, 0.8332, 0.5656]], "relaxed_in": "r²SCAN+rVV10", "starting_structure": "a calculated one from the Alexandria database"}, "ground_state": {"method": "r²SCAN+rVV10", "program": "Our DFT code, and our DFT code for spin–orbit coupling", "energy_above_hull_meV_per_atom": 0}, "notes_on_the_results": {"notes": ["By their coarse meshes of k-points, the list's energies can be several meV off.", "The runs in the list of orders had another structure, spin state or filling of the orbitals than the ground state, so their energies don't measure the coupling of its spins.", "The magnetic order is undecided, since the lowest states are too close to rank with confidence. One of them has opposed spins and no net moment, and the values are for another. The spins lie 8.3 Å or more apart and hardly couple, so they would be paramagnetic at all but the lowest temperatures.", "This is the lowest state found from ten collinear starts. The list's distances and energies, per Pu, are from rougher runs with fewer k-points, on one structure close to the final one. With the two compared states relaxed and with the full k-points, the best other state lies 0.4 meV per Pu higher. In the rougher runs, an opposed order at −1.5 meV per Pu has a gap in r²SCAN+rVV10 that is 0.08 eV wider than parallel spins'.", "Parallel spins gain 239 meV per Pu on leaving the crystal's symmetry, under which the electrons share a degenerate level's orbitals equally. That comes from filling some of those orbitals rather than others, together with the distortion, and mostly from the filling if the atoms hardly move.", "Spin–orbit coupling, which the search of orders leaves out, splits an f shell's levels by itself, so the real crystal may gain nothing by distorting.", "The earlier builds can't add it with PAW files that hold 4f electrons in the core. The runs started from the ground state's moments, but not from its filling of the f orbitals, and may have ended in another. The two runs' gaps are 0.87 eV with the coupling and 1.01 eV without it, and the gap that is given adds that change to the ground state's own. The run with the coupling was started afresh, and also from the state without it. The starts ended within 0.1 meV per atom of each other, and the first is given. The spins' common axis was held where it started, and another may be lower in energy."]}}